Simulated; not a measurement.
{"material": "amorphous GaScO₃ on monolayer WSe₂", "family": "amorphous insulators on monolayer channels", "design": {"channel": "WSe2", "host": "Ga", "guest": "Sc", "share": 0.5, "nitrogen": 0}, "what": "one periodic stack of amorphous GaScO₃ and monolayer WSe₂, with two interfaces", "formula": "Ga27Sc27W12H8O85Se24", "method": "A stack is periodic, with one perfect trigonal prismatic sheet of 12 formula units between the two faces of a film of the insulator. The film was melted and quenched alone by the learned potential PET-MAD, with every mass set to 25 u, and four hydrogens on each face, which extra anions balance (two H₂O in an oxide). Restraints kept it within 21 Å, the anions apart, and each hydrogen on an anion near its face. That potential, with D3's dispersion, laid the sheet on the film and set the stack's height. Then r²SCAN+rVV10 relaxed its atoms for up to about eight steps at Γ, and r²SCAN at one other k-point lined up the sheet and the film's middle by the potentials at their atoms. The insulator's edges are medians over 6 cells of the glass alone, which PET-MAD quenched and r²SCAN relaxed. They are from PBE0 with 1/ε∞ of exact exchange, in one snapshot of PET-MAD's zero-point and 300 K vibrations. The sheet is cut from the 2H crystal, as r²SCAN+rVV10 relaxes that. Its edges are the free sheet's in HSE06, each moved as spin–orbit coupling moves r²SCAN's. The code is our DFT code, but for the crystal, the spin–orbit shifts and the glass's ε∞, which are VASP's.", "check_against_measurements": {"summary": "This method failed its check, against 20 barriers for holes by photoemission on MoS₂ and WS₂ of one or more layers. A change of insulator was 1.31 eV off (root mean square), where 0.5 was allowed and predicting no change gives 1.28. The values were 1.0 eV off, and the worst, one each of TiO₂ and ZnO, 2.5 eV. Three changes of channel on silica were 0.95 eV off, against 0.57. Six conduction edges by internal photoemission were from 0.4 eV too low to 1.4 eV too high. These figures are from before hydrogen was tethered to the anions in the melt. The channel's gap, which the barrier for electrons subtracts, is unchecked, as are the density, the permittivity and the bonds.", "properties": {}}, "caveats": ["The barriers rest on the dipoles of the film's faces, which the potential and the assumed amount of hydrogen set, and the standard errors leave that out. The potential feels no long-range field, and nothing keeps a film unpolarised. So a stack's barriers are for the film's middle, between faces whose own can differ by 2 eV. An insulator that is grown on a sheet may meet it quite differently, and its screening of the sheet's gap isn't included.", "A stack has a gap if r²SCAN gives it over 0.3 eV at its one k-point. The others are averaged in, and the mean is unsound if they are the majority.", "By our own rule, a cell is partly crystallised if its cations' strongest Bragg peak is over half a perfect crystal's. Glassy ones have 0.15 to 0.4 of it, and some lie between.", "The hybrid's gaps of these glasses can miss those of real films by about 2 eV either way. Silica's is 9.9 eV against a measured 8.9 (Afanas'ev and Stesmans, 2000).", "The quick quench leaves defects in some films, such as molecules of water, or silicon with under four anions."], "this_stack": {"electron_barrier_ev": 0.93, "hole_barrier_ev": 2.74, "r2scan_gap_at_one_k_point_ev": 2.228}, "mean_of_all_stacks": {"electron_barrier_ev": 1.047, "hole_barrier_ev": 2.621, "percent_with_a_gap": 100.0}, "partly_crystallised": false, "strongest_bragg_peak_of_the_cations": 0.195, "closest_pair_across_without_hydrogen": {"atoms": "Se–O", "angstrom": 2.79}, "hydrogens_on_no_anion": 0, "oxygens_with_two_or_more_hydrogens": 0, "quench_ps": 15.0, "structure_from_learned_potential": {"lattice_angstrom": [[11.424, 0.0, 0.0], [-5.712, 9.894, 0.0], [0.0, 0.0, 25.801]], "sites_fractional": [["W", 0.1493, 0.6585, 0.0691], ["Se", 0.8151, 0.3258, 0.0042], ["Se", 0.8157, 0.3262, 0.1316], ["W", 0.3159, 0.9918, 0.0699], ["Se", 0.9831, 0.6604, 0.0049], ["Se", 0.9826, 0.6579, 0.1337], ["W", 0.1483, 0.1584, 0.0698], ["Se", 0.8161, 0.8262, 0.0054], ["Se", 0.814, 0.8253, 0.1342], ["W", 0.316, 0.4912, 0.0685], ["Se", 0.9824, 0.157, 0.0045], ["Se", 0.9819, 0.1598, 0.134], ["W", 0.4831, 0.8261, 0.0691], ["Se", 0.1495, 0.4923, 0.0041], ["Se", 0.1485, 0.4895, 0.1318], ["W", 0.4814, 0.3248, 0.0694], ["Se", 0.1476, 0.9905, 0.0063], ["Se", 0.1487, 0.9916, 0.1345], ["W", 0.6487, 0.6596, 0.0694], ["Se", 0.3149, 0.3233, 0.0048], ["Se", 0.3154, 0.3259, 0.1337], ["W", 0.8153, 0.9926, 0.0696], ["Se", 0.483, 0.6594, 0.0045], ["Se", 0.481, 0.6583, 0.1333], ["W", 0.6485, 0.1578, 0.0689], ["Se", 0.3161, 0.826, 0.0049], ["Se", 0.316, 0.8246, 0.1335], ["W", 0.8159, 0.4935, 0.0688], ["Se", 0.4818, 0.1583, 0.0053], ["Se", 0.483, 0.159, 0.1339], ["W", 0.981, 0.8249, 0.0702], ["Se", 0.6478, 0.4921, 0.0052], ["Se", 0.649, 0.4923, 0.1334], ["W", 0.9822, 0.3241, 0.0681], ["Se", 0.6495, 0.9919, 0.0045], ["Se", 0.6486, 0.9924, 0.134], ["Ga", 0.1233, 0.6697, 0.6894], ["Ga", 0.9224, 0.462, 0.764], ["O", 0.3339, 0.5444, 0.2715], ["O", 0.3681, 0.0964, 0.3817], ["Sc", 0.5282, 0.6481, 0.3038], ["Ga", 0.3028, 0.1146, 0.8369], ["Sc", 0.0452, 0.7939, 0.766], ["O", 0.183, 0.2998, 0.398], ["Ga", 0.3202, 0.3417, 0.5845], ["O", 0.3126, 0.5382, 0.4789], ["Ga", 0.5063, 0.5533, 0.6625], ["Sc", 0.0807, 0.3183, 0.6845], ["O", 0.4446, 0.3443, 0.4429], ["O", 0.9718, 0.9499, 0.5226], ["O", 0.7943, 0.0498, 0.2815], ["O", 0.8775, 0.6562, 0.5918], ["O", 0.8011, 0.014, 0.4565], ["O", 0.9394, 0.8873, 0.26], ["Sc", 0.7142, 0.7459, 0.7393], ["O", 0.2092, 0.8492, 0.7127], ["O", 0.6301, 0.326, 0.3252], ["O", 0.4499, 0.6173, 0.6095], ["Ga", 0.7034, 0.1975, 0.6985], ["Sc", 0.99, 0.1445, 0.4236], ["O", 0.4702, 0.139, 0.8112], ["Sc", 0.4972, 0.6588, 0.5272], ["O", 0.1808, 0.5462, 0.683], ["O", 0.8731, 0.7674, 0.4364], ["Sc", 0.224, 0.3925, 0.3229], ["O", 0.1298, 0.8019, 0.4118], ["O", 0.0917, 0.6341, 0.7742], ["O", 0.3924, 0.7953, 0.6581], ["O", 0.129, 0.9361, 0.3338], ["Ga", 0.1528, 0.0232, 0.5321], ["O", 0.3418, 0.5542, 0.8189], ["Sc", 0.6143, 0.1698, 0.5737], ["O", 0.8819, 0.2954, 0.2494], ["Ga", 0.9423, 0.026, 0.3014], ["O", 0.0263, 0.3785, 0.7544], ["O", 0.8717, 0.5041, 0.3783], ["Sc", 0.259, 0.5885, 0.6088], ["Sc", 0.7346, 0.8304, 0.4123], ["Ga", 0.0291, 0.4211, 0.4996], ["Ga", 0.4728, 0.7348, 0.828], ["O", 0.3506, 0.7913, 0.4168], ["O", 0.9281, 0.6177, 0.2807], ["O", 0.0919, 0.4684, 0.3279], ["O", 0.37, 0.3275, 0.3295], ["O", 0.338, 0.1192, 0.6985], ["O", 0.5368, 0.2475, 0.5244], ["O", 0.6523, 0.973, 0.6032], ["Sc", 0.0032, 0.4925, 0.2656], ["O", 0.6621, 0.6073, 0.2645], ["O", 0.9351, 0.5795, 0.6979], ["O", 0.7023, 0.7886, 0.5396], ["O", 0.195, 0.3782, 0.6137], ["Ga", 0.6123, 0.9399, 0.304], ["O", 0.2672, 0.9699, 0.499], ["Sc", 0.4063, 0.1387, 0.4615], ["O", 0.5272, 0.3704, 0.739], ["O", 0.1986, 0.9498, 0.8021], ["O", 0.8538, 0.3874, 0.4841], ["O", 0.5631, 0.726, 0.4527], ["O", 0.2838, 0.24, 0.7998], ["O", 0.1574, 0.7342, 0.6194], ["Sc", 0.8077, 0.9919, 0.538], ["Ga", 0.7787, 0.0153, 0.6541], ["O", 0.6371, 0.8232, 0.3459], ["Ga", 0.9908, 0.4373, 0.3865], ["Ga", 0.0214, 0.6368, 0.572], ["O", 0.8472, 0.7188, 0.7862], ["Sc", 0.2555, 0.3452, 0.4718], ["O", 0.4341, 0.0124, 0.5927], ["O", 0.2552, 0.2112, 0.5322], ["O", 0.2485, 0.7977, 0.2962], ["O", 0.828, 0.4557, 0.8265], ["O", 0.5007, 0.7986, 0.26], ["Ga", 0.4765, 0.44, 0.3809], ["O", 0.3922, 0.5519, 0.3694], ["O", 0.6409, 0.75, 0.8148], ["Ga", 0.4992, 0.2782, 0.6784], ["O", 0.0768, 0.5118, 0.5625], ["Ga", 0.3945, 0.6586, 0.4235], ["Ga", 0.8575, 0.6619, 0.661], ["Ga", 0.5653, 0.4123, 0.5032], ["Sc", 0.2799, 0.9441, 0.6416], ["O", 0.0546, 0.2756, 0.4905], ["O", 0.9507, 0.8356, 0.6939], ["O", 0.5163, 0.0108, 0.3314], ["O", 0.5792, 0.476, 0.8316], ["Ga", 0.5539, 0.1729, 0.3602], ["Ga", 0.2432, 0.2036, 0.7306], ["Sc", 0.7458, 0.5177, 0.3229], ["O", 0.5004, 0.6203, 0.7278], ["O", 0.5851, 0.1613, 0.4309], ["Sc", 0.8483, 0.7469, 0.5222], ["O", 0.4125, 0.8067, 0.7731], ["O", 0.9191, 0.9739, 0.3708], ["Sc", 0.8914, 0.5711, 0.45], ["O", 0.6323, 0.2593, 0.6458], ["Ga", 0.7206, 0.6512, 0.8408], ["Sc", 0.6194, 0.3362, 0.7995], ["O", 0.5469, 0.036, 0.7158], ["Sc", 0.3766, 0.9761, 0.7633], ["O", 0.1556, 0.9925, 0.6062], ["O", 0.1046, 0.1822, 0.3024], ["O", 0.0226, 0.7061, 0.508], ["O", 0.4645, 0.8118, 0.8876], ["O", 0.4516, 0.4594, 0.5357], ["O", 0.9024, 0.2541, 0.3996], ["O", 0.7467, 0.3207, 0.7486], ["Ga", 0.0255, 0.9866, 0.6502], ["O", 0.73, 0.5509, 0.4922], ["O", 0.6407, 0.5836, 0.3647], ["O", 0.083, 0.1324, 0.6949], ["O", 0.44, 0.3726, 0.6388], ["O", 0.8196, 0.674, 0.8979], ["O", 0.15, 0.6246, 0.2233], ["Sc", 0.3018, 0.8932, 0.3626], ["Ga", 0.5127, 0.8519, 0.7119], ["O", 0.3747, 0.7443, 0.5457], ["O", 0.6897, 0.6251, 0.6759], ["Sc", 0.2105, 0.769, 0.4724], ["O", 0.26, 0.3803, 0.7266], ["Sc", 0.7599, 0.1921, 0.4584], ["Ga", 0.3104, 0.6937, 0.2588], ["O", 0.9004, 0.0043, 0.6131], ["O", 0.1383, 0.0714, 0.4313], ["O", 0.7414, 0.138, 0.5322], ["O", 0.6933, 0.8964, 0.7079], ["Sc", 0.2242, 0.1485, 0.3572], ["Sc", 0.0768, 0.8038, 0.2753], ["O", 0.2935, 0.1249, 0.9054], ["Sc", 0.4244, 0.4527, 0.7822], ["Ga", 0.4711, 0.8704, 0.5949], ["O", 0.8526, 0.1927, 0.6745], ["Ga", 0.0346, 0.8952, 0.4042], ["Sc", 0.2116, 0.5384, 0.7636], ["O", 0.0856, 0.549, 0.4445], ["H", 0.8281, 0.1478, 0.2707], ["H", 0.8483, 0.8155, 0.2523], ["H", 0.6507, 0.5795, 0.2287], ["H", 0.829, 0.2709, 0.218], ["H", 0.7627, 0.6144, 0.9249], ["H", 0.8683, 0.5275, 0.8518], ["H", 0.3218, 0.066, 0.9205], ["H", 0.554, 0.8721, 0.9005]]}, "structure_after_r2scan": {"lattice_angstrom": [[11.424, 0.0, 0.0], [-5.712, 9.894, 0.0], [0.0, 0.0, 25.801]], "sites_fractional": [["W", 0.1495, 0.6254, 0.0719], ["Se", 0.8159, 0.2927, 0.0068], ["Se", 0.8163, 0.2925, 0.1355], ["W", 0.3164, 0.9592, 0.0722], ["Se", 0.9832, 0.627, 0.0071], ["Se", 0.9825, 0.6241, 0.1367], ["W", 0.1496, 0.1261, 0.0728], ["Se", 0.8165, 0.7938, 0.0082], ["Se", 0.8147, 0.7923, 0.1372], ["W", 0.3165, 0.459, 0.0717], ["Se", 0.9837, 0.1249, 0.0072], ["Se", 0.9828, 0.1271, 0.1373], ["W", 0.4833, 0.793, 0.0717], ["Se", 0.1502, 0.4595, 0.0066], ["Se", 0.1494, 0.4573, 0.1356], ["W", 0.4816, 0.2924, 0.0719], ["Se", 0.1478, 0.9582, 0.0084], ["Se", 0.1497, 0.9581, 0.1379], ["W", 0.6487, 0.6262, 0.0721], ["Se", 0.3148, 0.2918, 0.0072], ["Se", 0.3167, 0.2936, 0.1373], ["W", 0.8164, 0.9604, 0.0726], ["Se", 0.4832, 0.6263, 0.0068], ["Se", 0.482, 0.626, 0.1369], ["W", 0.6487, 0.1255, 0.0716], ["Se", 0.3161, 0.7928, 0.0071], ["Se", 0.3168, 0.7926, 0.1363], ["W", 0.8161, 0.4599, 0.0714], ["Se", 0.4818, 0.1257, 0.0073], ["Se", 0.4831, 0.1264, 0.1368], ["W", 0.982, 0.7916, 0.0729], ["Se", 0.6485, 0.4596, 0.0071], ["Se", 0.6494, 0.4588, 0.1363], ["W", 0.9834, 0.292, 0.0711], ["Se", 0.6502, 0.9593, 0.0072], ["Se", 0.6488, 0.9598, 0.1369], ["Ga", 0.1236, 0.6773, 0.6877], ["Ga", 0.9212, 0.4702, 0.7615], ["O", 0.3469, 0.5512, 0.2692], ["O", 0.3618, 0.0954, 0.3846], ["Sc", 0.5333, 0.6514, 0.3053], ["Ga", 0.3004, 0.1194, 0.8366], ["Sc", 0.0438, 0.8007, 0.7642], ["O", 0.1858, 0.3056, 0.3978], ["Ga", 0.3219, 0.3483, 0.5821], ["O", 0.3196, 0.5515, 0.4762], ["Ga", 0.5067, 0.5606, 0.6604], ["Sc", 0.0786, 0.3243, 0.6827], ["O", 0.4505, 0.3459, 0.4412], ["O", 0.969, 0.9568, 0.5223], ["O", 0.794, 0.0771, 0.2854], ["O", 0.8765, 0.6638, 0.5903], ["O", 0.8037, 0.0252, 0.4571], ["O", 0.9395, 0.915, 0.2592], ["Sc", 0.7095, 0.75, 0.7385], ["O", 0.2091, 0.8566, 0.711], ["O", 0.6119, 0.3391, 0.3466], ["O", 0.4493, 0.6236, 0.6074], ["Ga", 0.7014, 0.2036, 0.6974], ["Sc", 0.9956, 0.1554, 0.4261], ["O", 0.4675, 0.1452, 0.8099], ["Sc", 0.4968, 0.6673, 0.5246], ["O", 0.1782, 0.5513, 0.6805], ["O", 0.873, 0.778, 0.4354], ["Sc", 0.2379, 0.408, 0.3231], ["O", 0.1234, 0.8042, 0.4103], ["O", 0.0922, 0.6414, 0.7713], ["O", 0.3901, 0.8, 0.657], ["O", 0.1315, 0.9495, 0.3339], ["Ga", 0.1502, 0.0302, 0.5296], ["O", 0.34, 0.5604, 0.8172], ["Sc", 0.6183, 0.1759, 0.5738], ["O", 0.8406, 0.3516, 0.2675], ["Ga", 0.9426, 0.0494, 0.3028], ["O", 0.0234, 0.3846, 0.7517], ["O", 0.8862, 0.5171, 0.372], ["Sc", 0.2574, 0.5933, 0.6068], ["Sc", 0.7382, 0.8456, 0.4118], ["Ga", 0.0275, 0.4283, 0.499], ["Ga", 0.4706, 0.7407, 0.8268], ["O", 0.347, 0.7968, 0.4133], ["O", 0.9354, 0.6545, 0.2788], ["O", 0.1052, 0.4809, 0.3299], ["O", 0.3713, 0.3307, 0.3285], ["O", 0.337, 0.1264, 0.697], ["O", 0.5404, 0.2547, 0.525], ["O", 0.6493, 0.9805, 0.6017], ["Sc", 0.0168, 0.5305, 0.274], ["O", 0.6538, 0.5929, 0.2627], ["O", 0.9342, 0.5862, 0.6959], ["O", 0.7018, 0.795, 0.5382], ["O", 0.1964, 0.3842, 0.6119], ["Ga", 0.6098, 0.9474, 0.3036], ["O", 0.2628, 0.9704, 0.4997], ["Sc", 0.4028, 0.1401, 0.4644], ["O", 0.5255, 0.3763, 0.7378], ["O", 0.1966, 0.9566, 0.8003], ["O", 0.8541, 0.3964, 0.4806], ["O", 0.566, 0.746, 0.4512], ["O", 0.2823, 0.2449, 0.7988], ["O", 0.1564, 0.7434, 0.6179], ["Sc", 0.8081, 0.9989, 0.5382], ["Ga", 0.7739, 0.0194, 0.6533], ["O", 0.6462, 0.8363, 0.3438], ["Ga", 0.9969, 0.4426, 0.3863], ["Ga", 0.0215, 0.6462, 0.5702], ["O", 0.8453, 0.725, 0.7843], ["Sc", 0.2672, 0.3604, 0.4692], ["O", 0.4343, 0.0197, 0.5921], ["O", 0.2606, 0.2181, 0.5294], ["O", 0.2324, 0.7943, 0.2916], ["O", 0.8283, 0.4654, 0.8239], ["O", 0.5, 0.8076, 0.2603], ["Ga", 0.5099, 0.4181, 0.3742], ["O", 0.3992, 0.5649, 0.3666], ["O", 0.6364, 0.7508, 0.814], ["Ga", 0.4982, 0.2855, 0.6771], ["O", 0.0747, 0.5193, 0.5616], ["Ga", 0.3993, 0.6687, 0.4195], ["Ga", 0.8575, 0.6703, 0.6594], ["Ga", 0.5683, 0.4178, 0.5014], ["Sc", 0.2784, 0.9535, 0.64], ["O", 0.0637, 0.2899, 0.4903], ["O", 0.953, 0.8431, 0.6924], ["O", 0.5103, 0.0185, 0.3282], ["O", 0.5775, 0.4805, 0.8303], ["Ga", 0.5455, 0.1663, 0.3658], ["Ga", 0.2421, 0.2101, 0.7296], ["Sc", 0.7534, 0.5232, 0.317], ["O", 0.4978, 0.6223, 0.7264], ["O", 0.5778, 0.1479, 0.435], ["Sc", 0.8465, 0.7521, 0.5201], ["O", 0.4112, 0.813, 0.772], ["O", 0.9251, 0.9906, 0.3711], ["Sc", 0.8954, 0.582, 0.4455], ["O", 0.6313, 0.2661, 0.6448], ["Ga", 0.7202, 0.655, 0.8394], ["Sc", 0.6179, 0.3414, 0.7984], ["O", 0.5441, 0.0428, 0.7146], ["Sc", 0.374, 0.9827, 0.7621], ["O", 0.1545, 0.0014, 0.6044], ["O", 0.1091, 0.1969, 0.3026], ["O", 0.0207, 0.7116, 0.5057], ["O", 0.4639, 0.8226, 0.8851], ["O", 0.4532, 0.4666, 0.5328], ["O", 0.9043, 0.2604, 0.3995], ["O", 0.7455, 0.3269, 0.7473], ["Ga", 0.0249, 0.994, 0.6489], ["O", 0.7313, 0.5577, 0.4884], ["O", 0.6507, 0.5894, 0.3606], ["O", 0.0837, 0.1403, 0.6932], ["O", 0.4403, 0.3801, 0.637], ["O", 0.8215, 0.6698, 0.8949], ["O", 0.1535, 0.6051, 0.2221], ["Sc", 0.2903, 0.8919, 0.3597], ["Ga", 0.5096, 0.8591, 0.7107], ["O", 0.3717, 0.7504, 0.5446], ["O", 0.6897, 0.6335, 0.6743], ["Sc", 0.2102, 0.7728, 0.4702], ["O", 0.2561, 0.3861, 0.7266], ["Sc", 0.7618, 0.1972, 0.4587], ["Ga", 0.3135, 0.6945, 0.2568], ["O", 0.8966, 0.0088, 0.6132], ["O", 0.1382, 0.0768, 0.4337], ["O", 0.7548, 0.1546, 0.5335], ["O", 0.6888, 0.9007, 0.707], ["Sc", 0.2236, 0.1592, 0.3584], ["Sc", 0.0787, 0.8368, 0.2716], ["O", 0.2926, 0.1252, 0.9054], ["Sc", 0.4227, 0.458, 0.7818], ["Ga", 0.4677, 0.8757, 0.594], ["O", 0.8497, 0.1976, 0.673], ["Ga", 0.035, 0.9046, 0.4041], ["Sc", 0.2101, 0.5426, 0.7615], ["O", 0.0869, 0.5569, 0.444], ["H", 0.8176, 0.173, 0.2819], ["H", 0.8498, 0.8438, 0.2498], ["H", 0.6425, 0.5757, 0.226], ["H", 0.7942, 0.3212, 0.2348], ["H", 0.767, 0.6124, 0.9228], ["H", 0.8662, 0.5351, 0.8502], ["H", 0.3338, 0.0771, 0.9203], ["H", 0.5501, 0.8705, 0.9022]]}, "definitions": "The barrier for holes is the channel's valence edge less the insulator's, and that for electrons is the insulator's conduction edge less the channel's. By our own rule, the glass's valence edge passes over one filled level for every 20 anions, which in oxides usually puts it 0.2 to 0.7 eV under the highest, and with nitrogen can put it further. Its conduction edge passes over up to as many empty levels that are spread over fewer than ten atoms.", "run_times": ["r²SCAN and HSE06 on the channel in our DFT code, 2 runs (3 to 12 atoms): 24 to 45 s each on 16 vCPUs (AMD EPYC, Intel Xeon).", "melt, quench and vibrations of the glass with PET-MAD, 6 runs (115 atoms): 1,742 to 2,979 s each on 4 vCPUs (AMD EPYC, Intel Xeon).", "r²SCAN relaxation of the glass in our DFT code, 6 runs (115 atoms): 110 to 466 s each on 16 vCPUs (AMD EPYC, Intel Xeon).", "levels of the glass in our DFT code, once with HSE06 and twice with dielectric-dependent PBE0, 6 runs (115 atoms): 327 to 579 s each on 16 vCPUs (AMD EPYC).", "melt and quench of the film with PET-MAD, 16 runs (147 atoms): 1,223 to 2,974 s each on 4 vCPUs (AMD EPYC, Intel Xeon).", "relaxation of the sheet on the film with PET-MAD and D3, 16 runs (183 atoms): 375 to 988 s each on 4 vCPUs (AMD EPYC, Intel Xeon).", "r²SCAN+rVV10 relaxation of the stack in our DFT code, 16 runs (183 atoms): 73 to 356 s each on 16 vCPUs (AMD EPYC, Intel Xeon)."]}